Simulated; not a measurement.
{"formula": "Nb2VW2Mo4", "space_group": "C2/m", "property": "plasma frequency and Fermi velocity", "method": {"name": "r²SCAN", "program": "The DFT code and BoltzTraP2 26.3.1", "known_error": "In our tests on 28 metals, its plasma frequencies missed the measured ones by 13% in the median and were mostly too high, most of all in the magnets Fe and FeSn, at 1.7 and 2.6 times the measured."}, "notes": ["BoltzTraP2 interpolated the bands from 8251 irreducible k-points. The sums over the Fermi surface are at 300 K, without spin–orbit coupling. The plasma frequency is Drude's, unscreened. All electrons are taken to have one mean free path λ, which isn't calculated. Correlations that make electrons heavier are left out."], "values": {"plasma_frequency_eV": 6.87, "rms_fermi_velocity_1e5_m_per_s": 7.62, "resistivity_times_mean_free_path_1e-16_ohm_m2": 8.37, "lowest_plasma_frequency_eV": 6.51, "highest_plasma_frequency_eV": 7.27, "resistivity_times_mean_free_path_along_best_axis_1e-16_ohm_m2": 7.63, "resistivity_times_mean_free_path_along_worst_axis_1e-16_ohm_m2": 8.88}, "structure": {"cell": {"a": 13.475, "b": 3.164, "c": 7.075, "beta": 108.49}, "sites": [["Nb", "4i", 0.3362, 0, 0.9985], ["V", "2a", 0, 0, 0], ["W", "4i", 0.1095, 0, 0.6624], ["Mo", "4i", 0.2224, 0, 0.3378], ["Mo", "4i", 0.4447, 0, 0.6672]], "relaxed_in": "r²SCAN", "starting_structure": "a calculated one from the Alexandria database"}, "ground_state": {"method": "r²SCAN", "program": "dft", "energy_above_hull_meV_per_atom": 57, "magnetic_order": "none"}, "notes_on_the_results": {"notes": ["The plasma frequency is 7.27 eV along b, 6.82 at 4° from the normal to the ab plane and 6.51 at 4° from a, with a root mean square of 6.87. On their own k-mesh, these sums have 0.49 states per eV and atom at the Fermi level.", "The resistivity times λ is 7.63 × 10⁻¹⁶ Ω m² along b, 8.72 normal to the ab plane and 8.88 along a, with a harmonic mean of 8.37."]}, "run_times": {"this_property": ["r²SCAN single point with band energies, 16 runs (9 atoms, 405 k-points): from 11 s (bands at 396 k-points) to 52 s (bands at 1,376 k-points) on 16 vCPUs, summing to 6.9 min.", "BoltzTraP2, band interpolation and Boltzmann transport, 4 runs (9 atoms): from 11 s (9 bands, 144 irreducible k-points) to 45 s (10 bands, 2,871 irreducible k-points) on 4 vCPUs (AMD EPYC), summing to 84 s.", "BoltzTraP2, band interpolation and Boltzmann transport (9 atoms, 10 bands, 8,251 irreducible k-points): 3.9 min on 32 vCPUs (AMD EPYC).", "Together these used 4.0 vCPU-hours."]}}